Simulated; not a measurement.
{"formula": "CrHf3Se8", "space_group": "R-3m", "property": "relaxed structure and formation energy", "method": {"name": "r²SCAN+rVV10", "program": "dft", "known_error": "On layered crystals in our tests, it missed measured formation enthalpies by 0.08 eV per atom and volumes by 1.9% on average. Its competing phases and elements may have used any of our builds. Put on one zero, their energies agreed within 0.13 meV per atom in nine of ten, but about one magnetic run in fifty ended in another state."}, "notes": ["A learned potential took the relaxation's first steps, and DFT finished it. No distortion of lower symmetry was looked for, except any that an order of spins or orbitals brings, so the crystal may be unstable against one.", "The values with spin–orbit coupling rest on a further run, with no atom moved and the spins started along c. All the others leave it out.", "The hull is built from a list of measured and predicted phases of these elements, in the same method. Most of those were relaxed by a learned potential and then loosely by DFT, which in a few left the potential's cell as it was.", "In our tests the cohesive energies of 22 transition metals missed by 0.4 eV per atom on average, and a compound carries its elements' errors in proportion.", "The states at the Fermi level are averaged over about 0.1 eV.", "A label such as Se1 counts that element's sites, in the structure's order.", "Our list of phases has no other structure of this formula, so none was compared.", "Without a U, r²SCAN+rVV10 can turn an insulating sulfide or selenide with moments into a metal, as r²SCAN did GaV₄S₈ in our tests, though most such metals had no gap in HSE06 either.", "r²SCAN+rVV10 can give a metal moments that are too large, or that the real one lacks, and can choose the wrong order."], "caution": "Some of these results are doubtful; see the notes after them.", "values": {"formation_energy_eV_per_atom": -1.285, "energy_above_hull_meV_per_atom": 50, "cohesive_energy_eV_per_atom": 5.07, "band_gap_eV": 0.0, "states_at_fermi_level_per_eV_per_atom": 0.35, "unenhanced_sommerfeld_coefficient_mJ_per_K2_per_mol_of_atoms": 0.81, "density_g_per_cm3": 6.86, "volume_Å3_per_atom": 24.61, "magnetic_order": "antiferromagnetic", "kind_of_order_is_decided_in_this_method": false, "net_moment_μB_per_formula_unit": 0.0, "formation_energy_with_spin_orbit_eV_per_atom": -1.286, "band_gap_with_spin_orbit_eV": 0.0, "states_at_fermi_level_with_spin_orbit_per_eV_per_atom": 0.31, "dimensions_of_bonding": 2, "is_polar": false, "nearest_neighbours_Å": {"Cr–Se": 2.57, "Hf–Se": 2.65}, "neighbours": {"Cr": "6 Se at 2.57 Å [CrSe₆ octahedron]", "Hf": "6 Se (4 at 2.65 and 2 at 2.66 Å) [HfSe₆ octahedron]", "Se1": "3 Hf at 2.66 Å", "Se2": "1 Cr at 2.57 Å and 2 Hf at 2.65 Å"}, "shortest_distances_of_other_pairs_Å": {"Cr–Hf": 3.68, "Hf–Hf": 3.68}, "lowest_mixture_of_other_formulas": [{"formula": "HfSe2", "space_group": "P-3m1", "share_of_atoms": 0.625, "formation_energy_eV_per_atom": -1.545, "structure_is_from": "the Materials Project"}, {"formula": "Cr2Se3", "space_group": "R-3", "share_of_atoms": 0.208, "formation_energy_eV_per_atom": -0.834, "structure_is_from": "the Materials Project"}, {"formula": "HfSe3", "space_group": "P2_1/m", "share_of_atoms": 0.167, "formation_energy_eV_per_atom": -1.173, "structure_is_from": "the Materials Project"}], "energy_above_that_mixture_meV_per_atom": 50}, "structure": {"cell": {"a": 7.361, "c": 18.88}, "sites": [["Cr", "3a", 0, 0, 0], ["Hf", "9e", 0.5, 0, 0], ["Se", "6c", 0, 0, 0.2487], ["Se", "18h", 0.1612, 0.8388, 0.0815]], "relaxed_in": "r²SCAN+rVV10", "before_relaxation": {"source": "a calculated one from the Alexandria database", "space_group": "C2/m", "cell": {"a": 12.74, "b": 7.334, "c": 8.318, "beta": 121.42}, "sites": [["Cr", "2a", 0, 0, 0], ["Hf", "2b", 0, 0.5, 0], ["Hf", "4e", 0.25, 0.25, 0], ["Se", "4i", 0.2353, 0, 0.2208], ["Se", "4i", 0.2552, 0, 0.7699], ["Se", "8j", 0.0051, 0.2404, 0.7792]]}}, "notes_on_the_results": {"notes": ["The crystal's relaxation began in space group C2/m with 12 atoms in the primitive cell, and ended within 0.03 Å of the higher symmetry of space group R-3m.", "Through its 6 Se, Cr shares edges with 6 Hf. Through its 6 Se, Hf shares edges with 2 Cr and 4 Hf.", "The strongest bonds, judged by their lengths, form layers, and the shortest contact between those is Se–Se at 3.77 Å.", "The formation energy is relative to antiferromagnetic bcc Cr, hcp Hf and trigonal Se.", "The magnetic order is undecided, since the lowest states are too close to rank with confidence.", "Its Fermi level lies about 0.5 eV below a gap of about 0.7 eV, with 2 holes between them for every 24 atoms."]}, "run_times": {"relaxation_and_ground_state": ["The learned potential PET-OMat, first guess at the structure, which DFT may not use (12 atoms): 9 s on 4 vCPUs (AMD EPYC).", "r²SCAN+rVV10 single point, 3 runs (12 atoms): from 15 s (196 k-points, light settings) to 19 s (30 k-points, spin-polarised) on 4 vCPUs (AMD EPYC), summing to 49 s.", "r²SCAN+rVV10 single point, 14 runs (spin-polarised, light settings): from 8 s (12 atoms, 196 k-points) to 59 s (24 atoms, 90 k-points) on 16 vCPUs (AMD EPYC), summing to 5.6 min.", "r²SCAN+rVV10 relaxation, 6 runs (spin-polarised): from 13 s (12 atoms, 5×5×5 k-mesh, 2 steps) to 1.8 min (24 atoms, 200 k-points, 4 steps) on 16 vCPUs (AMD EPYC), summing to 5.1 min.", "r²SCAN+rVV10 single point with band energies (24 atoms, 200 k-points, bands at 149 k-points, spin-polarised): 2.7 min on 16 vCPUs (AMD EPYC).", "r²SCAN+rVV10 single point with density of states (24 atoms, 32 k-points, 256-point k-mesh for the density of states, spin-polarised): 2.1 min on 16 vCPUs (AMD EPYC).", "r²SCAN+rVV10+SOC single point with density of states (24 atoms, 32 k-points, 256-point k-mesh for the density of states): 3.9 min on 16 vCPUs (AMD EPYC).", "Together these used 5.3 vCPU-hours."]}}